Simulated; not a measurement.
{"formula": "Cu3Sc2(SeO3)6", "space_group": "P2_1/c", "property": "band gap", "method": {"name": "HSE06, without phonons or spin–orbit coupling", "program": "dft", "known_error": "In our tests on nine magnetic oxides of copper, HSE06's gap was always wider than the measured one, by 1.4 eV on average."}, "notes": ["Whether the gap is direct is judged in the zone of the magnetic cell, which is twice as large as the crystal's primitive cell and folds its bands.", "Excitations within a partly filled d shell can absorb light far below this gap.", "The remaining notes are on the crystal's structure and ground state.", "r²SCAN can choose the wrong magnetic order, or give one to a crystal that really has none."], "structure": {"cell": {"a": 5.54, "b": 19.459, "c": 9.287, "beta": 124.14}, "sites": [["Cu", "2a", 0, 0, 0], ["Cu", "4e", 0.2934, 0.0127, 0.6749], ["Sc", "4e", 0.2734, 0.1538, 0.2405], ["Se", "4e", 0.0262, 0.7201, 0.0527], ["Se", "4e", 0.2323, 0.5905, 0.8542], ["Se", "4e", 0.4263, 0.6131, 0.4776], ["O", "4e", 0.0089, 0.7101, 0.2289], ["O", "4e", 0.0674, 0.196, 0.9925], ["O", "4e", 0.0848, 0.5766, 0.397], ["O", "4e", 0.1234, 0.5352, 0.9535], ["O", "4e", 0.2966, 0.5328, 0.7366], ["O", "4e", 0.3337, 0.0555, 0.8721], ["O", "4e", 0.392, 0.7236, 0.148], ["O", "4e", 0.4221, 0.1042, 0.4799], ["O", "4e", 0.4747, 0.5904, 0.3174]], "relaxed_in": "r²SCAN", "starting_structure": "a guess, made by putting other elements into another crystal's structure, and relaxing or resizing it with learned potentials"}, "values": {"band_gap_eV": 3.4, "gap_type": "direct", "least_direct_gap_eV": 3.4, "sizes_of_the_largest_moments_within_atomic_spheres_μB": {"Cu": 0.77}}, "ground_state": {"method": "r²SCAN", "program": "dft", "energy_above_hull_meV_per_atom": 0, "band_gap_eV": 1.38, "magnetic_order": "antiferromagnetic"}, "run_times": {"this_property": ["HSE06 single point with band energies (116 atoms, 4 k-points, bands at 3 k-points, spin-polarised): 9.3 min on 32 vCPUs (Intel Xeon)."]}}